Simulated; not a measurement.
{"formula": "Y2Zn4Ga3Al", "space_group": "P-4m2", "property": "Bader charges", "method": {"name": "r²SCAN, with Bader's analysis of the density", "program": "our DFT code", "known_error": "In our tests on over 100 crystals, our DFT code's and VASP's mean charges of an element differed by 0.01 e in the median, and by about 0.3 e at most, in perchlorates, where our DFT code's match a calculation with all the electrons."}, "notes": ["Sites are numbered by element in the order of the structure's list, and are given only where an element's atoms differ by 0.05 e or more.", "A Bader charge is not an oxidation state: in a salt it's usually smaller, and in an alloy it also counts how the atoms share the space.", "Our own script averages the atoms' charges, and gives any maximum of the density on a bond between two like atoms of a non-metal or metalloid to those atoms.", "Electrons between the atoms, as in an electride, count as an atom's unless the density has a maximum there."], "structure": {"cell": {"a": 4.074, "c": 10.805}, "sites": [["Y", "2g", 0, 0.5, 0.2466], ["Zn", "1a", 0, 0, 0], ["Zn", "1b", 0.5, 0.5, 0], ["Zn", "2g", 0, 0.5, 0.6414], ["Ga", "1c", 0.5, 0.5, 0.5], ["Ga", "2g", 0, 0.5, 0.8626], ["Al", "1d", 0, 0, 0.5]], "relaxed_in": "r²SCAN", "starting_structure": "a calculated one from the Alexandria database"}, "values": {"mean_charges_e": {"Y": 1.65, "Zn": -0.6, "Ga": -0.63, "Al": 0.97}, "charges_of_unlike_sites_e": {"Zn1": -0.18, "Zn2": -0.16, "Zn3": -1.02, "Ga1": -0.5, "Ga2": -0.69}, "mean_basin_volumes_Å3": {"Y": 16.6, "Zn": 18.4, "Ga": 20.0, "Al": 12.7}}, "ground_state": {"method": "r²SCAN", "program": "our DFT code", "energy_above_hull_meV_per_atom": 8, "magnetic_order": "none"}, "run_times": {"this_property": ["Our DFT code, r²SCAN single point with Bader charges (10 atoms, 486 k-points): 41 s on 4 vCPUs (AMD EPYC)."]}}